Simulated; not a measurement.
{"pair": "Al–Te", "atomic_numbers": [13, 52], "series": ["Short-range repulsion between Al and another atom", "Short-range repulsion between Te and another atom"], "about": "The energy of two neutral atoms as they're pushed together, over that of the separate atoms in the same method. It sets how an ion scatters and slows in plasma etching, sputtering and implantation. Each value is that of the lowest electronic state found with the nuclei at rest. A real collision can be too fast to stay in that state, and can eject electrons, and in a solid the neighbours change the last few eV.", "method": "All-electron calculations in PySCF, spin-unrestricted, with scalar relativity (spin-free X2C), Gaussian nuclei, density fitting and no spin–orbit coupling. The basis is Dyall's uncontracted all-electron triple-zeta one, to which we added even-tempered diffuse functions, and d and f functions in its gaps. It has no counterpoise correction. Of the functionals, r²SCAN is the main one, and only ωB97M-V has a term for dispersion.", "search": "At each distance r²SCAN searched the spins and the numbers of filled σ, π, δ and φ orbitals, in the like double-zeta basis, with real orbitals and the symmetry C2v. It moved one electron at a time, tried the neighbouring distances' configurations and orbitals, and tried opposite spins on the two atoms. The other methods ranked up to twelve of its configurations within 2 eV of its lowest, in that basis. Its own lowest few and each of theirs were then run in the triple-zeta basis, where each method gives its lowest. They all start from r²SCAN's orbitals, so they can miss a state that it puts higher or lacks, as where Hartree–Fock would part the two spins further, or slide into another of the same symmetry. No solution's stability was tested, so one may be a saddle point, and too high. For each free atom, up to eight within 2 eV were run in every method. A d-block atom was also run from every high-spin filling of its s and d orbitals, and of their hybrids. Under about 100 eV, Hartree–Fock then made a like search of its own for the pair, and gives the lower of its two results. MP2 and CCSD(T) weren't run on that search's states.", "correlated_methods": "CCSD(T) is unrestricted MP2 in the triple-zeta basis, plus the difference between CCSD(T) and MP2 in the double-zeta one, without its highest empty orbitals. For the pair it's the lowest over the configurations that are lowest in r²SCAN, ωB97M-V or MP2. A run with an amplitude over 0.6 has broken down, and isn't counted, for the pair or for an atom. CCSD(T) also needs the same Hartree–Fock determinant in both bases. So under 100 eV it isn't given where a jump in the difference between their MP2 correlation energies suggests otherwise, as at about 0.2% of points. MP2 and CCSD(T) correlate the outer 35 of the 65 electrons, and are given only at distances where a gap still lies between those and the rest. In MP2 tests of four heavy pairs that freeze shallow shells, that raised the repulsion by up to 4% at 20 to 110 eV, and by up to 16% at a few eV.", "formulas": "ZBL, Kr–C and Molière aren't calculations of this pair. They're the general screened Coulomb formulas that simulators of sputtering and implantation use, with the last two on Firsov's screening length, as in SDTrimSP's manual (Mutzke et al., report IPP 2019-02).", "numerical_checks": "A sample of 89 pairs was searched again, about twice as widely. Atoms with open d shells are the hardest to search, and there is one such atom in 39 of those pairs, and two in 14. Of the sample's 1845 distances, the second search was over 0.05 eV lower at 5 (at worst by 0.08 eV, for Mg–La at 2.2 Å, or 4% of its energy of 2.11 eV), and the first at 4 (at worst by 0.12 eV, for Br–Zr at 2 Å, or 7.1% of its energy of -1.67 eV). At 24 test geometries of 12 pairs, a much finer grid, exact integrals on the same density, and dropping fewer nearly dependent functions each moved r²SCAN's repulsion by at most 0.004 eV, and at most 0.7%.", "lab_check": "This sort of pair hasn't been checked against measurements, which we have only for pairs of noble gases. Pairs of noble gases missed our check against 26 curves of 14 pairs, which were fitted to the scattering of fast beams between 1954 and 1974, and mostly come from one review (Leonas, Sov. Phys. Usp. 15, 266 (1973)). At the middles of those curves, from 0.4 to 78 eV, r²SCAN's closest approach is off by a mean 5.4% (the mark was 5%, the signed mean is +3.7% and the worst 13%), CCSD(T)'s by 5.4% and the ZBL formula's by 9.7%. In its changes between pairs, of a mean 0.61 Å, r²SCAN is off by 21% (the mark was a third), with the right sign in 219 of the 222 over 0.1 Å.", "doubts": ["Some of these results are doubtful; see the notes after them."], "free_atoms_in_r²SCAN": {"Al": {"spin": 1, "highest_filled_level_eV": -3.33}, "Te": {"spin": 2, "highest_filled_level_eV": -5.5}}, "energies_eV": [{"distance_Å": 0.2, "r²SCAN": 11788.9, "LDA": 11767.5, "PBE0": 11785.0, "ωB97M-V": 11789.8, "Hartree–Fock": 11804.0, "MP2": 11794.1, "CCSD(T)": 11795.7, "ZBL": 11927.0, "Kr–C": 11600.7, "Molière": 11290.8}, {"distance_Å": 0.25, "r²SCAN": 7275.5, "LDA": 7256.6, "PBE0": 7272.7, "ωB97M-V": 7276.7, "Hartree–Fock": 7290.7, "MP2": 7279.4, "CCSD(T)": 7281.4, "ZBL": 7340.7, "Kr–C": 7187.5, "Molière": 7163.0}, {"distance_Å": 0.3, "r²SCAN": 4849.6, "LDA": 4833.3, "PBE0": 4847.5, "ωB97M-V": 4851.1, "Hartree–Fock": 4864.0, "MP2": 4853.4, "CCSD(T)": 4855.1, "ZBL": 4783.0, "Kr–C": 4713.2, "Molière": 4854.4}, {"distance_Å": 0.35, "r²SCAN": 3373.5, "LDA": 3359.2, "PBE0": 3371.8, "ωB97M-V": 3375.0, "Hartree–Fock": 3387.5, "MP2": 3377.0, "CCSD(T)": 3378.6, "ZBL": 3251.2, "Kr–C": 3217.9, "Molière": 3443.4}, {"distance_Å": 0.4, "r²SCAN": 2382.5, "LDA": 2370.4, "PBE0": 2380.8, "ωB97M-V": 2383.7, "Hartree–Fock": 2392.4, "MP2": 2384.9, "CCSD(T)": 2385.8, "ZBL": 2284.3, "Kr–C": 2265.4, "Molière": 2522.8}, {"distance_Å": 0.45, "r²SCAN": 1723.1, "LDA": 1712.8, "PBE0": 1722.0, "ωB97M-V": 1724.3, "Hartree–Fock": 1731.9, "MP2": 1724.8, "CCSD(T)": 1725.9, "ZBL": 1648.4, "Kr–C": 1634.5, "Molière": 1892.0}, {"distance_Å": 0.5, "r²SCAN": 1277.6, "LDA": 1268.2, "PBE0": 1276.4, "ωB97M-V": 1278.4, "Hartree–Fock": 1286.3, "MP2": 1278.7, "CCSD(T)": 1279.4, "ZBL": 1215.7, "Kr–C": 1203.5, "Molière": 1443.8}, {"distance_Å": 0.6, "r²SCAN": 754.5, "LDA": 746.7, "PBE0": 753.5, "ωB97M-V": 755.1, "Hartree–Fock": 762.4, "MP2": 755.2, "CCSD(T)": 756.1, "ZBL": 696.3, "Kr–C": 685.5, "Molière": 872.1}, {"distance_Å": 0.7, "r²SCAN": 466.4, "LDA": 460.4, "PBE0": 465.9, "ωB97M-V": 467.1, "Hartree–Fock": 473.8, "MP2": 466.8, "CCSD(T)": 467.9, "ZBL": 420.1, "Kr–C": 411.0, "Molière": 544.6}, {"distance_Å": 0.8, "r²SCAN": 285.9, "LDA": 281.4, "PBE0": 285.5, "ωB97M-V": 286.4, "Hartree–Fock": 290.8, "MP2": 285.6, "CCSD(T)": 286.5, "ZBL": 263.5, "Kr–C": 256.2, "Molière": 348.0}, {"distance_Å": 0.9, "r²SCAN": 177.9, "LDA": 174.6, "PBE0": 177.7, "ωB97M-V": 178.4, "Hartree–Fock": 181.4, "MP2": 177.4, "CCSD(T)": 178.1, "ZBL": 170.2, "Kr–C": 164.5, "Molière": 226.0}, {"distance_Å": 1.0, "r²SCAN": 114.2, "LDA": 111.6, "PBE0": 114.2, "ωB97M-V": 114.7, "Hartree–Fock": 117.1, "MP2": 113.7, "CCSD(T)": 114.4, "ZBL": 112.7, "Kr–C": 108.0, "Molière": 148.7}, {"distance_Å": 1.1, "r²SCAN": 75.58, "LDA": 73.5, "PBE0": 75.66, "ωB97M-V": 76.05, "Hartree–Fock": 78.16, "MP2": 75.18, "CCSD(T)": 75.77, "ZBL": 76.18, "Kr–C": 72.21, "Molière": 98.82}, {"distance_Å": 1.2, "r²SCAN": 51.08, "LDA": 49.3, "PBE0": 51.18, "ωB97M-V": 51.49, "Hartree–Fock": 53.47, "MP2": 50.73, "CCSD(T)": 51.29, "ZBL": 52.42, "Kr–C": 48.92, "Molière": 66.22}, {"distance_Å": 1.3, "r²SCAN": 34.68, "LDA": 33.1, "PBE0": 34.78, "ωB97M-V": 35.04, "Hartree–Fock": 36.95, "MP2": 34.38, "CCSD(T)": 34.92, "ZBL": 36.67, "Kr–C": 33.5, "Molière": 44.69}, {"distance_Å": 1.4, "r²SCAN": 23.21, "LDA": 21.77, "PBE0": 23.29, "ωB97M-V": 23.51, "Hartree–Fock": 25.37, "MP2": 22.94, "CCSD(T)": 23.46, "ZBL": 26.03, "Kr–C": 23.13, "Molière": 30.34}, {"distance_Å": 1.5, "r²SCAN": 14.95, "LDA": 13.65, "PBE0": 15.03, "ωB97M-V": 15.23, "Hartree–Fock": 17.0, "MP2": 14.71, "CCSD(T)": 15.21, "ZBL": 18.74, "Kr–C": 16.09, "Molière": 20.7}, {"distance_Å": 1.6, "r²SCAN": 8.968, "LDA": 7.791, "PBE0": 9.044, "ωB97M-V": 9.23, "Hartree–Fock": 10.9, "MP2": 8.757, "CCSD(T)": 9.242, "ZBL": 13.66, "Kr–C": 11.25, "Molière": 14.19}, {"distance_Å": 1.8, "r²SCAN": 1.643, "LDA": 0.703, "PBE0": 1.747, "ωB97M-V": 1.928, "Hartree–Fock": 3.402, "MP2": 1.525, "CCSD(T)": 1.957, "ZBL": 7.505, "Kr–C": 5.579, "Molière": 6.742}, {"distance_Å": 2.0, "r²SCAN": -1.783, "LDA": -2.561, "PBE0": -1.651, "ωB97M-V": -1.461, "Hartree–Fock": -0.108, "MP2": -1.811, "CCSD(T)": -1.436, "ZBL": 4.289, "Kr–C": 2.806, "Molière": 3.244}, {"distance_Å": 2.2, "r²SCAN": -3.089, "LDA": -3.783, "PBE0": -2.943, "ωB97M-V": -2.75, "Hartree–Fock": -1.436, "MP2": -3.045, "CCSD(T)": -2.728, "ZBL": 2.53, "Kr–C": 1.427, "Molière": 1.576}], "closest_approach": {"about": "The turning point of a head-on collision with that energy in the centre-of-mass frame, by interpolating each method's energies.", "values": [{"energy_eV": 1, "distance_Å": {"r²SCAN": 1.828, "LDA": 1.787, "PBE0": 1.832, "ωB97M-V": 1.841, "Hartree–Fock": 1.915, "MP2": 1.823, "CCSD(T)": 1.842, "ZBL": 2.576, "Kr–C": 2.306, "Molière": 2.327}, "formulas'_errors_in_%_of_r²SCAN's_distance": {"ZBL": 41.0, "Kr–C": 26.2, "Molière": 27.3}, "of_the_methods_but_Hartree–Fock": {"spread_in_%_of_r²SCAN's_distance": 3.0, "against_ZBL": "all stop the atoms closer together"}}, {"energy_eV": 3, "distance_Å": {"r²SCAN": 1.749, "LDA": 1.717, "PBE0": 1.753, "ωB97M-V": 1.759, "Hartree–Fock": 1.816, "MP2": 1.745, "CCSD(T)": 1.76, "ZBL": 2.134, "Kr–C": 1.98, "Molière": 2.022}, "formulas'_errors_in_%_of_r²SCAN's_distance": {"ZBL": 22.0, "Kr–C": 13.2, "Molière": 15.6}, "of_the_methods_but_Hartree–Fock": {"spread_in_%_of_r²SCAN's_distance": 2.5, "against_ZBL": "all stop the atoms closer together"}}, {"energy_eV": 10, "distance_Å": {"r²SCAN": 1.58, "LDA": 1.558, "PBE0": 1.582, "ωB97M-V": 1.585, "Hartree–Fock": 1.618, "MP2": 1.576, "CCSD(T)": 1.585, "ZBL": 1.702, "Kr–C": 1.633, "Molière": 1.694}, "formulas'_errors_in_%_of_r²SCAN's_distance": {"ZBL": 7.7, "Kr–C": 3.4, "Molière": 7.2}, "of_the_methods_but_Hartree–Fock": {"spread_in_%_of_r²SCAN's_distance": 1.7, "against_ZBL": "all stop the atoms closer together"}}, {"energy_eV": 30, "distance_Å": {"r²SCAN": 1.337, "LDA": 1.324, "PBE0": 1.338, "ωB97M-V": 1.34, "Hartree–Fock": 1.356, "MP2": 1.334, "CCSD(T)": 1.339, "ZBL": 1.358, "Kr–C": 1.33, "Molière": 1.403}, "formulas'_errors_in_%_of_r²SCAN's_distance": {"ZBL": 1.6, "Kr–C": -0.5, "Molière": 4.9}, "of_the_methods_but_Hartree–Fock": {"spread_in_%_of_r²SCAN's_distance": 1.2, "against_ZBL": "all stop the atoms closer together"}}, {"energy_eV": 100, "distance_Å": {"r²SCAN": 1.031, "LDA": 1.026, "PBE0": 1.032, "ωB97M-V": 1.033, "Hartree–Fock": 1.038, "MP2": 1.03, "CCSD(T)": 1.032, "ZBL": 1.03, "Kr–C": 1.019, "Molière": 1.097}, "formulas'_errors_in_%_of_r²SCAN's_distance": {"ZBL": -0.1, "Kr–C": -1.2, "Molière": 6.4}, "of_the_methods_but_Hartree–Fock": {"spread_in_%_of_r²SCAN's_distance": 0.7, "against_ZBL": "they disagree on the sign"}}, {"energy_eV": 300, "distance_Å": {"r²SCAN": 0.79, "LDA": 0.787, "PBE0": 0.79, "ωB97M-V": 0.79, "Hartree–Fock": 0.793, "MP2": 0.79, "CCSD(T)": 0.79, "ZBL": 0.771, "Kr–C": 0.766, "Molière": 0.834}, "formulas'_errors_in_%_of_r²SCAN's_distance": {"ZBL": -2.3, "Kr–C": -3.1, "Molière": 5.6}, "of_the_methods_but_Hartree–Fock": {"spread_in_%_of_r²SCAN's_distance": 0.5, "against_ZBL": "all stop the atoms farther apart"}}, {"energy_eV": 1000, "distance_Å": {"r²SCAN": 0.545, "LDA": 0.543, "PBE0": 0.545, "ωB97M-V": 0.545, "Hartree–Fock": 0.546, "MP2": 0.545, "CCSD(T)": 0.545, "ZBL": 0.534, "Kr–C": 0.532, "Molière": 0.572}, "formulas'_errors_in_%_of_r²SCAN's_distance": {"ZBL": -2.0, "Kr–C": -2.4, "Molière": 5.0}, "of_the_methods_but_Hartree–Fock": {"spread_in_%_of_r²SCAN's_distance": 0.4, "against_ZBL": "all stop the atoms farther apart"}}, {"energy_eV": 3000, "distance_Å": {"r²SCAN": 0.3666, "LDA": 0.366, "PBE0": 0.3665, "ωB97M-V": 0.3667, "Hartree–Fock": 0.3672, "MP2": 0.3667, "CCSD(T)": 0.3668, "ZBL": 0.361, "Kr–C": 0.3597, "Molière": 0.3716}, "formulas'_errors_in_%_of_r²SCAN's_distance": {"ZBL": -1.5, "Kr–C": -1.9, "Molière": 1.4}, "of_the_methods_but_Hartree–Fock": {"spread_in_%_of_r²SCAN's_distance": 0.2, "against_ZBL": "all stop the atoms farther apart"}}]}, "momentum_transfer_cross_section": {"about": "The classical scattering integral of 1 − cos θ over the impact area, at that energy in the centre-of-mass frame, by our own quadrature. A calculated curve counts only where it's positive, so the pair's attraction is left out. The nuclear stopping is the energy that the moving atom loses to one at rest, integrated over the impact area, and so is that area times half its loss in a head-on collision. It's for the elements' mean masses, and leaves out electronic stopping.", "values": [{"energy_eV": 100, "area_Å²": {"r²SCAN": 4.0, "LDA": 3.95, "PBE0": 4.0, "ωB97M-V": 4.01, "Hartree–Fock": 4.06, "MP2": 3.99, "CCSD(T)": 4.0, "ZBL": 3.95, "Kr–C": 3.86, "Molière": 4.41}, "formulas'_errors_in_%_of_r²SCAN's_area": {"ZBL": -1.2, "Kr–C": -3.5, "Molière": 10.3}, "nuclear_stopping": {"Al on Te": {"energy_in_the_laboratory_eV": 121, "eV_Å²": {"r²SCAN": 140.0, "ZBL": 138.0}}, "Te on Al": {"energy_in_the_laboratory_eV": 573, "eV_Å²": {"r²SCAN": 660.0, "ZBL": 653.0}}}}, {"energy_eV": 300, "area_Å²": {"r²SCAN": 2.37, "LDA": 2.35, "PBE0": 2.37, "ωB97M-V": 2.37, "Hartree–Fock": 2.39, "MP2": 2.37, "CCSD(T)": 2.37, "ZBL": 2.29, "Kr–C": 2.26, "Molière": 2.66}, "formulas'_errors_in_%_of_r²SCAN's_area": {"ZBL": -3.4, "Kr–C": -4.8, "Molière": 12.2}, "nuclear_stopping": {"Al on Te": {"energy_in_the_laboratory_eV": 363, "eV_Å²": {"r²SCAN": 248.0, "ZBL": 240.0}}, "Te on Al": {"energy_in_the_laboratory_eV": 1719, "eV_Å²": {"r²SCAN": 1170.0, "ZBL": 1130.0}}}}, {"energy_eV": 1000, "area_Å²": {"r²SCAN": 1.21, "LDA": 1.21, "PBE0": 1.21, "ωB97M-V": 1.21, "Hartree–Fock": 1.22, "MP2": 1.21, "CCSD(T)": 1.22, "ZBL": 1.15, "Kr–C": 1.14, "Molière": 1.34}, "formulas'_errors_in_%_of_r²SCAN's_area": {"ZBL": -5.6, "Kr–C": -6.5, "Molière": 10.3}, "nuclear_stopping": {"Al on Te": {"energy_in_the_laboratory_eV": 1211, "eV_Å²": {"r²SCAN": 424.0, "ZBL": 400.0}}, "Te on Al": {"energy_in_the_laboratory_eV": 5729, "eV_Å²": {"r²SCAN": 2000.0, "ZBL": 1890.0}}}}, {"energy_eV": 3000, "area_Å²": {"r²SCAN": 0.572, "LDA": 0.569, "PBE0": 0.571, "ωB97M-V": 0.572, "Hartree–Fock": 0.574, "MP2": 0.572, "CCSD(T)": 0.572, "ZBL": 0.551, "Kr–C": 0.548, "Molière": 0.612}, "formulas'_errors_in_%_of_r²SCAN's_area": {"ZBL": -3.6, "Kr–C": -4.2, "Molière": 7.0}, "nuclear_stopping": {"Al on Te": {"energy_in_the_laboratory_eV": 3634, "eV_Å²": {"r²SCAN": 599.0, "ZBL": 577.0}}, "Te on Al": {"energy_in_the_laboratory_eV": 17187, "eV_Å²": {"r²SCAN": 2830.0, "ZBL": 2730.0}}}}]}, "electronic_states": {"about": "In r²SCAN. The screening is the energy as a share of the bare nuclei's repulsion. The spin is the excess of electrons with one spin over those with the other, or 2S. Where S² is well over S(S + 1), the determinant mixes several spin states, and its spin needn't be the true ground state's. Other methods' spins are given where their lowest configuration's differs. A dipole is positive if the second atom's end is. The next configuration's energy is over the lowest's, and is given only where one that was run lies within 1 eV. It has to differ in its numbers of σ, π, δ or φ electrons, or of doubly filled orbitals.", "values": [{"distance_Å": 0.2, "screening": 0.242, "electrons": "25 σ, 28 π, 12 δ", "spin": 1, "S²": 0.75, "highest_filled_level_eV": -3.1, "dipole_D": 3.01, "starts_tried": 6}, {"distance_Å": 0.25, "screening": 0.187, "electrons": "25 σ, 28 π, 12 δ", "spin": 1, "S²": 0.75, "highest_filled_level_eV": -4.35, "dipole_D": 0.85, "starts_tried": 7}, {"distance_Å": 0.3, "screening": 0.149, "electrons": "26 σ, 28 π, 11 δ", "spin": 1, "S²": 0.75, "highest_filled_level_eV": -5.72, "dipole_D": -0.25, "starts_tried": 9}, {"distance_Å": 0.35, "screening": 0.121, "electrons": "26 σ, 28 π, 11 δ", "spin": 1, "S²": 0.75, "highest_filled_level_eV": -1.67, "dipole_D": -0.92, "starts_tried": 20}, {"distance_Å": 0.4, "screening": 0.0979, "electrons": "26 σ, 29 π, 10 δ", "spin": 3, "S²": 3.76, "highest_filled_level_eV": -1.72, "dipole_D": -2.29, "spin_in_other_methods": {"LDA": 1}, "next_configuration_eV": 0.07, "starts_tried": 28}, {"distance_Å": 0.45, "screening": 0.0797, "electrons": "27 σ, 29 π, 9 δ", "spin": 3, "S²": 3.76, "highest_filled_level_eV": -2.17, "dipole_D": -1.49, "next_configuration_eV": 0.13, "starts_tried": 25}, {"distance_Å": 0.5, "screening": 0.0656, "electrons": "28 σ, 29 π, 8 δ", "spin": 1, "S²": 0.98, "highest_filled_level_eV": -2.46, "dipole_D": -0.33, "spin_in_other_methods": {"Hartree–Fock": 3}, "next_configuration_eV": 0.9, "starts_tried": 17}, {"distance_Å": 0.6, "screening": 0.0465, "electrons": "29 σ, 28 π, 8 δ", "spin": 1, "S²": 0.76, "highest_filled_level_eV": -3.24, "dipole_D": 2.66, "spin_in_other_methods": {"Hartree–Fock": 3}, "next_configuration_eV": 0.79, "starts_tried": 14}, {"distance_Å": 0.7, "screening": 0.0335, "electrons": "29 σ, 28 π, 8 δ", "spin": 1, "S²": 0.75, "highest_filled_level_eV": -2.68, "dipole_D": 2.32, "starts_tried": 9}, {"distance_Å": 0.8, "screening": 0.0235, "electrons": "29 σ, 28 π, 8 δ", "spin": 1, "S²": 0.75, "highest_filled_level_eV": -2.77, "dipole_D": 2.65, "starts_tried": 8}, {"distance_Å": 0.9, "screening": 0.0164, "electrons": "29 σ, 28 π, 8 δ", "spin": 1, "S²": 0.75, "highest_filled_level_eV": -3.05, "dipole_D": 2.1, "starts_tried": 8}, {"distance_Å": 1.0, "screening": 0.0117, "electrons": "29 σ, 28 π, 8 δ", "spin": 1, "S²": 0.75, "highest_filled_level_eV": -3.26, "dipole_D": 1.62, "starts_tried": 6}, {"distance_Å": 1.1, "screening": 0.00854, "electrons": "29 σ, 28 π, 8 δ", "spin": 1, "S²": 0.75, "highest_filled_level_eV": -3.45, "dipole_D": 1.21, "starts_tried": 6}, {"distance_Å": 1.2, "screening": 0.0063, "electrons": "29 σ, 28 π, 8 δ", "spin": 1, "S²": 0.76, "highest_filled_level_eV": -3.68, "dipole_D": 0.83, "starts_tried": 6}, {"distance_Å": 1.3, "screening": 0.00463, "electrons": "29 σ, 28 π, 8 δ", "spin": 1, "S²": 0.76, "highest_filled_level_eV": -3.96, "dipole_D": 0.43, "starts_tried": 6}, {"distance_Å": 1.4, "screening": 0.00334, "electrons": "29 σ, 28 π, 8 δ", "spin": 1, "S²": 0.76, "highest_filled_level_eV": -4.29, "dipole_D": 0.02, "starts_tried": 6}, {"distance_Å": 1.5, "screening": 0.0023, "electrons": "29 σ, 28 π, 8 δ", "spin": 1, "S²": 0.76, "highest_filled_level_eV": -4.64, "dipole_D": -0.39, "starts_tried": 6}, {"distance_Å": 1.6, "screening": 0.00147, "electrons": "29 σ, 28 π, 8 δ", "spin": 1, "S²": 0.76, "highest_filled_level_eV": -4.96, "dipole_D": -0.78, "starts_tried": 6}, {"distance_Å": 1.8, "screening": 0.000304, "electrons": "29 σ, 28 π, 8 δ", "spin": 1, "S²": 0.76, "highest_filled_level_eV": -5.49, "dipole_D": -1.44, "starts_tried": 7}, {"distance_Å": 2.0, "screening": -0.000366, "electrons": "29 σ, 28 π, 8 δ", "spin": 1, "S²": 0.76, "highest_filled_level_eV": -5.87, "dipole_D": -2.01, "starts_tried": 7}, {"distance_Å": 2.2, "screening": -0.000698, "electrons": "29 σ, 28 π, 8 δ", "spin": 1, "S²": 0.76, "highest_filled_level_eV": -6.02, "dipole_D": -2.53, "starts_tried": 9}]}, "convergence_with_the_basis": [{"distance_Å": 0.35, "r²SCAN_eV": {"double_zeta": 3410.9, "triple_zeta": 3373.5, "quadruple_zeta": 3367.2}, "triple_over_quadruple_in_%": 0.2}, {"distance_Å": 0.8, "r²SCAN_eV": {"double_zeta": 288.5, "triple_zeta": 285.9, "quadruple_zeta": 285.5}, "triple_over_quadruple_in_%": 0.1}, {"distance_Å": 1.3, "r²SCAN_eV": {"double_zeta": 35.01, "triple_zeta": 34.68, "quadruple_zeta": 34.61}, "triple_over_quadruple_in_%": 0.2}, {"distance_Å": 1.8, "r²SCAN_eV": {"double_zeta": 1.705, "triple_zeta": 1.643, "quadruple_zeta": 1.634}, "triple_over_quadruple_in_%": 0.6}], "against_VASP": {"about": "How close VASP's PAW files can come. These are other runs than those above: r²SCAN without spin and with Fermi smearing of 0.3 eV, for the pair and its atoms, so that both codes treat spin and occupations alike. The values are free energies. VASP had its PBE-made files, a cubic box of 11 Å and the stated cutoff. Its error is against PySCF with all electrons, and includes those of its frozen cores, its overlapping spheres, its cutoff and its box, and that of PySCF's basis. The box's reached 3.5% in tests with Cs, at 3 eV. VASP's error is given as a percentage only where the all-electron repulsion is over 3 eV. A null is a run that didn't converge or finish, as VASP's may not where its spheres overlap far.", "values": [{"distance_Å": 0.9, "all_electrons_eV": 178.2, "VASP_eV": {"Al and Te at 400 eV": 95.48, "Al_sv_GW and Te_sv_GW at 900 eV": null}, "error_in_%": {"Al and Te at 400 eV": -46.4}}, {"distance_Å": 1.0, "all_electrons_eV": 114.5, "VASP_eV": {"Al and Te at 400 eV": 75.1, "Al_sv_GW and Te_sv_GW at 900 eV": 68.73}, "error_in_%": {"Al and Te at 400 eV": -34.4, "Al_sv_GW and Te_sv_GW at 900 eV": -40.0}}, {"distance_Å": 1.1, "all_electrons_eV": 75.92, "VASP_eV": {"Al and Te at 400 eV": 58.53, "Al_sv_GW and Te_sv_GW at 900 eV": 54.14}, "error_in_%": {"Al and Te at 400 eV": -22.9, "Al_sv_GW and Te_sv_GW at 900 eV": -28.7}}, {"distance_Å": 1.2, "all_electrons_eV": 51.4, "VASP_eV": {"Al and Te at 400 eV": 44.45, "Al_sv_GW and Te_sv_GW at 900 eV": 44.52}, "error_in_%": {"Al and Te at 400 eV": -13.5, "Al_sv_GW and Te_sv_GW at 900 eV": -13.4}}, {"distance_Å": 1.3, "all_electrons_eV": 35.0, "VASP_eV": {"Al and Te at 400 eV": 32.46, "Al_sv_GW and Te_sv_GW at 900 eV": 34.61}, "error_in_%": {"Al and Te at 400 eV": -7.3, "Al_sv_GW and Te_sv_GW at 900 eV": -1.1}}, {"distance_Å": 1.4, "all_electrons_eV": 23.52, "VASP_eV": {"Al and Te at 400 eV": 22.59, "Al_sv_GW and Te_sv_GW at 900 eV": 23.8}, "error_in_%": {"Al and Te at 400 eV": -4.0, "Al_sv_GW and Te_sv_GW at 900 eV": 1.2}}, {"distance_Å": 1.5, "all_electrons_eV": 15.26, "VASP_eV": {"Al and Te at 400 eV": 14.87, "Al_sv_GW and Te_sv_GW at 900 eV": 15.38}, "error_in_%": {"Al and Te at 400 eV": -2.6, "Al_sv_GW and Te_sv_GW at 900 eV": 0.8}}, {"distance_Å": 1.6, "all_electrons_eV": 9.285, "VASP_eV": {"Al and Te at 400 eV": 9.098, "Al_sv_GW and Te_sv_GW at 900 eV": 9.315}, "error_in_%": {"Al and Te at 400 eV": -2.0, "Al_sv_GW and Te_sv_GW at 900 eV": 0.3}}, {"distance_Å": 1.8, "all_electrons_eV": 1.973, "VASP_eV": {"Al and Te at 400 eV": 1.936, "Al_sv_GW and Te_sv_GW at 900 eV": 1.969}}, {"distance_Å": 2.0, "all_electrons_eV": -1.471, "VASP_eV": {"Al and Te at 400 eV": -1.476, "Al_sv_GW and Te_sv_GW at 900 eV": -1.478}}, {"distance_Å": 2.2, "all_electrons_eV": -2.861, "VASP_eV": {"Al and Te at 400 eV": -2.864, "Al_sv_GW and Te_sv_GW at 900 eV": -2.865}}]}, "notes_on_the_results": {"doubts": ["At 0.5 Å a coupled-cluster amplitude is over 0.25, so one determinant describes the pair poorly, and MP2 and CCSD(T) are less sure there."]}, "run_times": ["a free atom's levels in PySCF, in r²SCAN and then Hartree–Fock, to choose its frozen core, 2 runs (1 atoms): 2 to 5 s each on 16 vCPUs (AMD EPYC).", "all-electron runs of a free atom in PySCF: a search of its configurations in r²SCAN, and then LDA, PBE0, ωB97M-V, Hartree–Fock, MP2 and CCSD(T), 2 runs (1 atoms): 10 to 182 s each on 16 vCPUs (AMD EPYC).", "all-electron runs of the pair at each distance in PySCF: a search of its configurations in r²SCAN, and then LDA, PBE0, ωB97M-V, Hartree–Fock, MP2 and CCSD(T) (2 atoms): 3,632 s on 32 vCPUs (Intel Xeon).", "a search of the pair's configurations, in all-electron Hartree–Fock in PySCF (2 atoms): 265 s on 16 vCPUs (Intel Xeon).", "all-electron r²SCAN single points without spin in PySCF, of the pair and its atoms (2 atoms): 66 s on 16 vCPUs (AMD EPYC)."]}